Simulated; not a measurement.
{"formula": "BaBeF4", "space_group": "Pnma", "property": "electric field gradients and quadrupole couplings", "method": {"name": "r²SCAN", "program": "dft", "known_error": "In our tests on 74 crystals, 83 quadrupole couplings of various elements lay typically 10% from the measured ones, and within 25% four times in five, though small ones can be far off."}, "notes": ["The gradients are for atoms at rest. Vzz is the tensor's principal value of largest size. A coupling is the size of eQVzz/h, for the isotope's tabulated quadrupole moment Q (Stone, IAEA, INDC(NDS)-0833, 2021). A site's number counts its element's sites in the structure's order.", "The remaining notes are on the crystal's structure and ground state.", "The gap of a halide in r²SCAN is typically 25 to 35% too narrow, by our tests."], "structure": {"cell": {"a": 8.874, "b": 5.261, "c": 7.042}, "sites": [["Ba", "4c", 0.1874, 0.25, 0.1544], ["Be", "4c", 0.0539, 0.25, 0.6937], ["F", "4c", 0.1738, 0.25, 0.5361], ["F", "4c", 0.389, 0.25, 0.8715], ["F", "8d", 0.08, 0.0121, 0.8211]], "relaxed_in": "r²SCAN", "starting_structure": "a measured one from the Crystallography Open Database"}, "values": {"sites": {"Ba": {"Vzz_1e21_V_per_m2": 8.18, "asymmetry": 0.36, "Vzz_axis": "along b", "isotope": "137Ba", "quadrupole_coupling_size_MHz": 46.7, "highest_NQR_line_MHz": 23.8}, "Be": {"Vzz_1e21_V_per_m2": -0.126, "asymmetry": 0.45, "isotope": "9Be", "quadrupole_coupling_size_MHz": 0.161, "highest_NQR_line_MHz": 0.083}, "F1": {"Vzz_1e21_V_per_m2": 4.96, "asymmetry": 0.02}, "F2": {"Vzz_1e21_V_per_m2": 5.24, "asymmetry": 0.05}, "F3": {"Vzz_1e21_V_per_m2": 3.9, "asymmetry": 0.11}}}, "ground_state": {"method": "r²SCAN", "program": "dft", "energy_above_hull_meV_per_atom": 0, "magnetic_order": "none"}, "run_times": {"this_property": ["r²SCAN single point with electric field gradients (24 atoms, 120 k-points): 17 s on 4 vCPUs (AMD EPYC)."]}}